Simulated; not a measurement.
{"material": "amorphous SiO₂/largely crystalline HfO₂ with an oxide layer of 75% Dy and 25% Sr", "family": "dipole layers between amorphous silica and largely crystalline hafnia", "design": {"dopant": "Dy", "codopant": "Sr", "share": 25}, "added_cations_1e14_per_cm2": {"Dy": 5.44, "Sr": 1.81}, "method": "Learned potentials made this structure. NEP89 quenched the two films, and PET-MAD relaxed them, and then, with every mass set to 25 u, melted the middle of the stack at 5000 K, held it at 3200 K for 4.5 ps, cooled it to 1400 K in 9 ps and then to 100 K, and relaxed it. r²SCAN in our DFT code at 500 eV (PAW, Γ point, dipole correction) then relaxed it for up to 12 steps, towards 0.12 eV/Å. Atoms tagged 0 stayed where the potentials put them, and those tagged 2 moved as one body. The undoped stacks' and crystalline oxides' values were calculated beforehand in our DFT code, with the same PAW files. A threshold shift is the vacuum step of a blank, which is the same stack with a layer of HfO₂, less this stack's. The learned potential is poor for open 4f shells, so it melted Y in place of Dy, and only the DFT relaxation tells the two apart. There Dy is trivalent, with its 4f electrons held in the core, so their levels are left out of the gap.", "check_against_measurements": "This method missed its check: for six elements, differences between mean shifts were 0.32 V off, where 0.25 was allowed and predicting no change gives 0.44. That supports a large change's direction, and not its size. The other quantities are unchecked. Measured with Dy alone, in other stacks: about −0.25 V from a 1 nm cap, of which an unknown share reached the interface (Van Elshocht et al., Journal of Vacuum Science and Technology B 27, 209, 2009). Measured with Sr alone, in other stacks: the most negative of five caps of unknown dose (Kirsch et al., Applied Physics Letters, 2008), whose shifts were 0.25 to 0.6 V in size (Sivasubramani et al., VLSI Symposium 2007).", "limits": "There is no silicon channel, gate metal or fixed charge, and the layer was put at the interface by hand. The potentials have no explicit long-range electrostatics. PET-MAD's energies favour large dipoles more than r²SCAN's do, so it probably exaggerates differences between layers. The slab's free faces can set its gap. The melt's height is fixed by an assumed volume for each oxide, which the added thickness mostly repeats.", "note": "This is one small glass. Its step scatters from glass to glass by 0.6 to 1.2 V, depending on the layer, so only the mean of many is a prediction. A state's shares are as our DFT code divides it among the atoms, and another division would give other shares.", "caution": "Some of these results are doubtful; see the notes after them.", "zero_of_the_shifts": "The blank only adds HfO₂ to HfO₂, which should shift nothing, yet its vacuum step lies 0.26 ± 0.05 V from that of the stack with no layer, for an unknown cause. So the zero of these shifts is unsure by about that much, and those from the blank were mostly more negative than the measured ones.", "threshold_shift_of_all_cells_V": {"mean": -0.654, "standard_error": 0.077, "cells": 128, "mean_from_the_stack_with_no_layer": -0.39}, "r2SCAN": {"vacuum_step_hafnia_less_silica_eV": -0.279, "slab_gap_eV": 4.144, "highest_filled_state_shares": {"Si": 0.0, "O": 0.95, "Hf": 0.04, "Sr": 0.0, "Dy": 0.0}, "lowest_empty_state_shares": {"Si": 0.0, "O": 0.45, "Hf": 0.54, "Sr": 0.01, "Dy": 0.0}, "threshold_shift_V": -1.261, "largest_force_left_eV_per_angstrom": 0.103, "dopants": {"Dy": {"effective_coordination_number": 5.21, "oxygen_bond_angstrom": 2.292, "share_of_its_oxygens_on_Si": 0.79, "share_of_its_oxygens_on_Hf": 0.39}, "Sr": {"effective_coordination_number": 6.15, "oxygen_bond_angstrom": 2.589, "share_of_its_oxygens_on_Si": 0.31, "share_of_its_oxygens_on_Hf": 0.69}}, "Si_O_Si_bridges": 39, "oxygens_on_one_Si": 20, "O_O_bonds": 0}, "structure_from_the_learned_potentials": {"cell_angstrom": [10.5, 10.5, 30.0], "elements": "Si O Si O O O O Si Si Si O Si Si O O O O O Si O O O Si Si O O Si O O Si Si O Si O O O O O Si O O Si O O O O O Si Si O O O O Si Si O O O O O O Si Si O O O O Si O Si O O O Hf Hf O Hf Hf O Hf Hf O O O O O O O O O Hf Hf Hf O O O O O O O Hf Hf Hf Hf O O O O Hf O O O Hf O O Hf O O O O O Hf O O O O O Hf O O O O Hf O Hf Hf Hf Hf O O O O O Hf Sr Dy O O Sr O O O Dy Dy O O O Dy O O Dy O Dy", "tags": "1111100100001101100111010101011000010011100001010010110000011100101110112221112112112111112221111212111212121111121222121121221211121111121112211111111111111111111", "positions_angstrom": [[7.507, 6.358, 10.298], [9.384, 0.148, 12.659], [1.248, 3.311, 10.982], [2.306, 2.686, 15.896], [4.982, 2.294, 10.264], [4.228, 0.771, 6.4], [3.615, 0.023, 8.755], [0.216, 6.242, 10.607], [8.544, 1.323, 6.516], [1.654, 8.799, 7.02], [7.317, 7.693, 6.497], [6.32, 3.353, 6.552], [5.222, 5.07, 11.829], [4.976, 3.597, 12.528], [10.498, 6.438, 8.941], [8.471, 10.275, 14.876], [10.47, 7.393, 11.771], [3.289, 8.769, 6.851], [4.272, 9.977, 7.37], [7.233, 7.79, 10.998], [0.099, 2.238, 11.581], [5.532, 5.853, 15.499], [1.027, 1.058, 6.231], [4.214, 2.357, 11.703], [3.034, 5.487, 8.417], [4.432, 0.967, 12.42], [7.544, 6.204, 7.14], [1.19, 10.16, 12.584], [8.376, 9.32, 8.38], [0.776, 3.242, 15.746], [6.479, 5.999, 14.226], [3.107, 3.1, 7.526], [0.102, 6.146, 7.362], [7.594, 2.522, 5.967], [7.888, 10.376, 6.1], [7.665, 2.872, 10.323], [9.104, 5.886, 6.833], [1.35, 9.315, 8.562], [0.301, 0.513, 11.486], [6.94, 0.511, 9.786], [1.923, 6.682, 10.606], [2.081, 4.222, 8.061], [1.308, 1.248, 7.837], [0.946, 4.78, 7.054], [2.177, 1.953, 5.453], [9.735, 10.491, 10.298], [8.712, 1.345, 8.16], [7.961, 0.415, 13.464], [7.343, 9.203, 7.1], [6.665, 4.953, 6.56], [7.253, 4.562, 13.847], [1.139, 9.95, 5.973], [7.66, 2.002, 13.313], [3.322, 6.36, 9.795], [8.544, 0.18, 9.284], [5.803, 9.532, 7.492], [6.145, 2.661, 8.031], [0.892, 7.412, 6.712], [7.179, 6.339, 8.719], [8.952, 5.746, 10.739], [1.406, 3.558, 9.395], [6.455, 2.156, 9.564], [2.012, 0.276, 8.948], [4.918, 3.121, 5.715], [0.468, 4.702, 11.424], [10.025, 1.533, 5.871], [1.649, 0.718, 10.42], [0.159, 9.842, 18.671], [4.019, 5.28, 10.82], [3.613, 2.255, 6.226], [4.285, 7.638, 9.689], [6.794, 9.907, 12.874], [1.904, 9.922, 22.698], [8.91, 8.251, 23.828], [0.171, 5.814, 22.22], [0.234, 6.488, 20.343], [8.939, 2.886, 21.63], [9.151, 1.93, 17.428], [8.92, 4.825, 22.725], [3.536, 4.371, 19.025], [5.617, 7.922, 19.892], [7.161, 7.006, 23.956], [5.066, 3.179, 19.488], [7.268, 1.353, 21.321], [5.408, 1.859, 23.402], [0.01, 0.214, 17.274], [9.168, 2.696, 19.284], [3.658, 8.586, 20.113], [1.948, 3.202, 19.504], [7.216, 3.89, 21.239], [3.651, 0.524, 23.235], [7.152, 0.523, 23.247], [5.408, 8.26, 23.822], [5.035, 8.683, 15.385], [3.63, 3.882, 21.37], [5.704, 0.888, 15.124], [3.531, 1.27, 21.279], [3.663, 9.446, 24.538], [10.382, 8.229, 18.424], [8.911, 1.855, 23.418], [3.586, 0.04, 19.676], [4.724, 9.962, 13.886], [4.149, 7.222, 16.498], [3.671, 5.818, 22.218], [1.627, 9.8, 19.378], [1.91, 1.859, 23.4], [3.703, 6.129, 20.103], [1.899, 7.352, 22.021], [6.638, 2.84, 14.923], [2.793, 6.846, 14.811], [7.605, 0.668, 17.819], [7.841, 2.949, 16.37], [1.833, 2.923, 21.641], [5.421, 4.832, 22.715], [7.574, 8.662, 19.246], [0.15, 0.521, 23.245], [5.401, 7.351, 22.016], [3.66, 7.004, 23.959], [9.173, 5.714, 18.428], [0.156, 9.441, 24.547], [5.461, 7.581, 17.969], [7.586, 0.154, 19.676], [7.15, 9.444, 24.547], [1.624, 5.634, 18.525], [1.92, 4.829, 22.717], [0.161, 7.0, 23.965], [7.082, 6.422, 20.286], [7.176, 5.816, 22.218], [0.098, 4.036, 21.09], [10.307, 2.074, 15.2], [0.132, 3.486, 17.23], [5.409, 9.924, 22.686], [3.869, 1.412, 16.075], [9.553, 10.336, 19.722], [0.119, 4.439, 19.05], [8.909, 7.183, 19.7], [5.455, 3.015, 21.499], [1.907, 8.254, 23.827], [4.802, 3.161, 15.538], [4.035, 8.747, 12.436], [0.173, 1.598, 21.518], [8.913, 7.348, 22.02], [8.904, 9.918, 22.701], [2.024, 7.482, 19.485], [7.097, 9.061, 16.558], [8.852, 8.26, 12.954], [2.986, 0.086, 14.852], [0.172, 8.324, 14.377], [0.654, 6.761, 16.341], [3.805, 0.787, 17.888], [1.004, 4.634, 14.985], [3.692, 5.182, 17.135], [8.58, 3.753, 11.952], [1.921, 7.964, 12.905], [7.591, 7.154, 14.277], [6.631, 5.158, 11.037], [5.325, 6.146, 13.017], [0.383, 10.48, 14.746], [5.603, 10.054, 19.821], [2.669, 2.936, 11.67], [5.402, 9.115, 10.793], [2.588, 7.868, 17.583], [3.33, 4.682, 15.057]]}, "structure_after_r2SCAN": {"cell_angstrom": [10.5, 10.5, 30.0], "elements": "Si O Si O O O O Si Si Si O Si Si O O O O O Si O O O Si Si O O Si O O Si Si O Si O O O O O Si O O Si O O O O O Si Si O O O O Si Si O O O O O O Si Si O O O O Si O Si O O O Hf Hf O Hf Hf O Hf Hf O O O O O O O O O Hf Hf Hf O O O O O O O Hf Hf Hf Hf O O O O Hf O O O Hf O O Hf O O O O O Hf O O O O O Hf O O O O Hf O Hf Hf Hf Hf O O O O O Hf Sr Dy O O Sr O O O Dy Dy O O O Dy O O Dy O Dy", "tags": "1111100100001101100111010101011000010011100001010010110000011100101110112221112112112111112221111212111212121111121222121121221211121111121112211111111111111111111", "positions_angstrom": [[7.532, 6.399, 10.284], [9.249, 0.396, 12.511], [1.226, 3.457, 10.948], [1.902, 2.712, 15.223], [5.039, 2.43, 10.326], [4.228, 0.771, 6.4], [3.615, 0.023, 8.755], [0.216, 6.356, 10.597], [8.544, 1.323, 6.516], [1.654, 8.799, 7.02], [7.317, 7.693, 6.497], [6.32, 3.353, 6.552], [5.241, 5.29, 11.783], [4.92, 3.863, 12.563], [10.498, 6.438, 8.941], [8.314, 10.479, 14.699], [10.427, 7.564, 11.681], [3.289, 8.769, 6.851], [4.272, 9.977, 7.37], [7.257, 7.852, 10.933], [0.076, 2.384, 11.498], [5.394, 5.943, 15.275], [1.027, 1.058, 6.231], [4.194, 2.594, 11.71], [3.034, 5.487, 8.417], [4.3, 1.295, 12.558], [7.544, 6.204, 7.14], [1.085, 10.384, 12.54], [8.376, 9.32, 8.38], [0.442, 3.454, 15.257], [6.461, 6.216, 14.118], [3.107, 3.1, 7.526], [0.102, 6.146, 7.362], [7.594, 2.522, 5.967], [7.888, 10.376, 6.1], [7.727, 2.935, 10.289], [9.104, 5.886, 6.833], [1.35, 9.315, 8.562], [0.25, 0.684, 11.406], [6.947, 0.559, 9.784], [1.917, 6.838, 10.538], [2.081, 4.222, 8.061], [1.308, 1.248, 7.837], [0.946, 4.78, 7.054], [2.177, 1.953, 5.453], [9.775, 10.506, 10.236], [8.712, 1.345, 8.16], [7.808, 0.614, 13.293], [7.343, 9.203, 7.1], [6.665, 4.953, 6.56], [7.212, 4.787, 13.677], [1.139, 9.95, 5.973], [7.386, 2.167, 13.151], [3.302, 6.445, 9.74], [8.544, 0.18, 9.284], [5.803, 9.532, 7.492], [6.145, 2.661, 8.031], [0.892, 7.412, 6.712], [7.179, 6.339, 8.719], [8.964, 5.809, 10.763], [1.355, 3.587, 9.359], [6.491, 2.225, 9.584], [2.012, 0.276, 8.948], [4.918, 3.121, 5.715], [0.523, 4.857, 11.407], [10.025, 1.533, 5.871], [1.641, 0.81, 10.382], [-0.195, 10.175, 18.245], [3.995, 5.425, 10.817], [3.613, 2.255, 6.226], [4.299, 7.678, 9.538], [6.686, 10.054, 12.695], [1.636, 10.345, 22.312], [8.642, 8.673, 23.443], [-0.098, 6.237, 21.834], [-0.035, 7.146, 20.013], [8.658, 3.312, 21.256], [8.814, 2.243, 17.052], [8.651, 5.247, 22.34], [3.256, 4.683, 18.695], [5.337, 8.321, 19.551], [6.892, 7.428, 23.57], [4.815, 3.532, 19.129], [6.985, 1.778, 20.948], [5.14, 2.281, 23.017], [-0.208, 0.633, 16.903], [8.864, 3.046, 18.89], [3.386, 8.981, 19.803], [1.694, 3.452, 19.139], [6.943, 4.305, 20.863], [3.383, 0.946, 22.85], [6.884, 0.945, 22.861], [5.139, 8.682, 23.436], [4.99, 8.724, 15.083], [3.35, 4.303, 20.97], [5.468, 1.074, 15.002], [3.24, 1.675, 20.908], [3.394, 9.868, 24.153], [9.79, 8.667, 17.816], [8.642, 2.277, 23.033], [3.232, 0.409, 19.335], [4.634, 10.098, 13.72], [3.951, 7.371, 16.192], [3.402, 6.24, 21.833], [1.269, 9.994, 18.952], [1.641, 2.281, 23.015], [3.493, 6.514, 19.728], [1.631, 7.774, 21.636], [6.276, 3.089, 14.669], [2.653, 7.028, 14.474], [7.327, 0.958, 17.431], [7.493, 3.298, 16.091], [1.56, 3.331, 21.266], [5.152, 5.254, 22.33], [7.256, 9.072, 19.019], [-0.119, 0.943, 22.86], [5.133, 7.773, 21.63], [3.392, 7.426, 23.573], [9.009, 6.024, 18.088], [-0.112, 9.863, 24.161], [5.216, 7.829, 17.67], [7.253, 0.557, 19.307], [6.882, 9.866, 24.161], [1.355, 5.912, 18.347], [1.651, 5.251, 22.331], [-0.108, 7.422, 23.58], [6.824, 6.801, 19.901], [6.907, 6.238, 21.832], [-0.175, 4.482, 20.666], [9.854, 2.412, 14.693], [-0.068, 3.692, 16.798], [5.141, 10.346, 22.301], [3.544, 1.581, 15.719], [9.248, 10.753, 19.309], [-0.144, 4.625, 18.611], [8.649, 7.558, 19.294], [5.188, 3.427, 21.132], [1.638, 8.677, 23.441], [4.44, 3.344, 15.312], [3.938, 9.011, 12.167], [-0.105, 2.033, 21.138], [8.645, 7.77, 21.635], [8.636, 10.341, 22.315], [1.819, 7.808, 19.184], [6.991, 9.209, 16.332], [8.778, 8.459, 12.862], [2.842, 0.025, 14.662], [0.024, 8.6, 14.232], [0.398, 6.994, 16.067], [3.323, 1.18, 17.564], [0.737, 4.884, 14.598], [3.319, 5.385, 16.75], [8.565, 3.836, 11.987], [1.833, 8.254, 12.772], [7.585, 7.355, 14.291], [6.619, 5.198, 10.954], [5.428, 6.495, 12.82], [0.196, 10.766, 14.605], [5.25, 10.495, 19.363], [2.654, 3.149, 11.632], [5.426, 9.136, 10.645], [2.361, 8.074, 17.235], [3.028, 4.851, 14.664]]}, "notes_on_the_results": {"known_limit": "Where our DFT code holds a lanthanide's 4f shell in the core, it uses pslibrary's PAW files with an added f projector. That projector was set by agreement with VASP, so a repeat in VASP isn't wholly independent. "}, "run_times": ["melt and quench of 2 cells with the learned potential PET-MAD, 64 runs (163 atoms): 3,008 to 5,317 s each on 4 vCPUs (AMD EPYC, Intel Xeon).", "r²SCAN relaxation in our DFT code, 128 runs (163 atoms): 132 to 800 s each on 16 vCPUs (AMD EPYC, Intel Xeon).", "HSE06 single point in our DFT code, 4 runs (163 atoms): 485 to 1,202 s each on 16 vCPUs (AMD EPYC, Intel Xeon)."]}